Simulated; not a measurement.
{"formula": "Sc5Ru2", "space_group": "C2/c", "property": "optical response and colour of a metal", "method": {"name": "r²SCAN", "program": "dft", "known_error": "In our tests on 21 metals, its reflectance near 633 nm missed the measured one by 4 percentage points in the median, but by 19 to 28 in copper, TiN and AuAl₂, and in an earlier test by 38 in VN."}, "notes": ["The spectrum is that of independent particles, without local fields or spin–orbit coupling. The free electrons' damping isn't calculated, but taken as 0.1 eV. The transitions between bands are smeared by 0.1 eV, and their lifetimes, which would smooth peaks and dips, are left out.", "A reflectance is a flat surface's at normal incidence, and the colour is that of its mirror reflection in daylight. They and ε are means over polarisations. The film is free-standing and has that mean ε, and the sunlight is AM1.5G. The sphere is far smaller than the wavelength, and a value for a range is a mean over photon energy. The dip is the lowest clear local minimum from 390 to 750 nm, and its place is only rough.", "The lowest plasmon is taken as the first energy at which ε₁ rises through zero with an ε₂ under 2, or under 5 if that zero is sharp. The strongest peak of energy loss can lie far higher. Over 8 eV ε₁ often grazes zero, so the plasmon can be many eV wide, and another zero could have counted. Its energy hasn't been tested against measurement."], "values": {"unscreened_plasma_energy_of_free_electrons_eV": 1.85, "least_unscreened_plasma_energy_over_polarisations_eV": 1.53, "polarisation_of_plasmon_and_onset": "in the direction in which the crystal conducts best", "lowest_plasmon_eV": 11.8, "interband_onset_eV": null, "reflectance_percent": {"450 nm": 54, "550 nm": 53, "633 nm": 51, "650 nm": 51}, "permittivity_at_633_nm": {"ε1": 5.2, "ε2": 20}, "dip_in_reflectance": {"wavelength_nm": 630, "reflectance_percent": 51}, "interband_ε2": {"0.5 eV": 74, "0.75 eV": 50, "1 eV": 33, "1.25 eV": 24, "1.5 eV": 24, "2 eV": 20, "3 eV": 18, "5 eV": 7.4}, "colour_CIELAB": {"L*": 77, "a*": -1, "b*": -1, "C*": 1}, "sunlight_absorbed_by_an_opaque_piece_percent": 44, "daylight_through_a_10_nm_film_percent": 21, "width_of_hyperbolic_range_eV": 0.0, "absorption_of_a_small_sphere_in_water_um2_per_um3": {"400 to 700 nm": 13, "700 to 1350 nm": 5.5}, "mean_interband_ε2_from_800_to_2500_nm": 38}, "structure": {"cell": {"a": 14.612, "b": 5.851, "c": 6.879, "beta": 97.41}, "sites": [["Sc", "4e", 0, 0.0868, 0.25], ["Sc", "8f", 0.0931, 0.3802, 0.9149], ["Sc", "8f", 0.2179, 0.0773, 0.3169], ["Ru", "8f", 0.1106, 0.2121, 0.5781]], "relaxed_in": "r²SCAN", "starting_structure": "a calculated one from the Alexandria database"}, "ground_state": {"method": "r²SCAN", "program": "dft", "energy_above_hull_meV_per_atom": 39, "magnetic_order": "none"}, "notes_on_the_results": {"notes": ["The free electrons' plasma energy is 1.85 eV (2.1 at 10° from c, 1.9 along b and 1.5 nearly perpendicular to the bc plane). The plasmon is given for light polarised in the direction in which the crystal conducts best. That polarisation's ε₁ first rises through zero at 1.17 eV, but with an ε₂ of 23 that is too damped to count as a plasmon. The lowest zero that is sharp, or has little loss, is the plasmon at 11.80 eV.", "For light polarised in the direction in which the crystal conducts best, the ε₂ of the transitions between bands is already over 1 at 0.3 eV, the lowest energy that is looked at, so no onset is given. A clear window, in which it stays under 1 just above the plasmon, is looked for only where the plasmon lies under 5 eV.", "The absorption of a small sphere of it in water has no strong, clear peak between 0.5 and 5 eV, but rises to 73 μm² per μm³ by 5 eV. The sphere's plasmon needs ε₁ near −3.5 and a small ε₂.", "From 2.51 eV to 2.96 eV, ε₁ is negative for one polarisation and positive for another, and that is the widest of several such stretches. But to count as hyperbolic it has to be larger in size than ε₂ in both, and no such range is 0.05 eV wide. Within that stretch it comes nearest at 2.64 eV, where ε is −1.6 + 21i at 3° from a and 1.2 + 17i along b."]}, "run_times": {"this_property": ["r²SCAN single point with independent-particle optics (14 atoms, 216 k-points, 108-point k-mesh for the optics, 242 bands, k·p interpolation between the k-points): 67 s on 16 vCPUs (AMD EPYC)."]}}